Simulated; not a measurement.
{"formula": "SrVO3", "space_group": "P4/mbm", "property": "refractive index and optical absorption", "method": {"name": "r²SCAN+U by independent particles, moved to HSE06's gap, without excitons, local fields, phonons or spin–orbit coupling", "program": "dft", "known_error": "We have no test on magnets, and in our tests on 54 other crystals with direct gaps over 1.2 eV, it missed the refractive index measured below the gap by 3% on average."}, "notes": ["HSE06 can hold up moments and open a false gap in a compound that is really a metal, as many with one d electron or a mixed valence are.", "The onsets share the error of HSE06's gap. In our tests on seven magnetic oxides of Ti or V, HSE06's gap was 0.9 to 2.2 eV wider than the measured one.", "The remaining notes are on the crystal's structure and ground state.", "r²SCAN+U can choose the wrong magnetic order, or give one to a crystal that really has none.", "A U can give moments to a compound with one d electron that really has none, as it does the metal SrVO₃, and VO₂, whose ions really pair."], "caution": "Some of these results are doubtful; see the notes after them.", "values": {"refractive_index_at_long_wavelengths": 2.47, "electronic_permittivity": 6.08, "refractive_index_at_589_nm": 2.76, "refractive_index_at_589_nm_by_polarisation": {"across c": 2.88, "along c": 2.5}, "birefringence_at_long_wavelengths": 0.193, "birefringence_at_589_nm": 0.381, "abbe_number": null, "onset_of_direct_absorption_at_1_per_μm_eV": 2.7, "onset_above_band_gap_eV": 1.19, "onset_of_direct_absorption_at_10_per_μm_eV": 2.73, "direct_absorption_at_589_nm_per_μm": 0.05, "efficiency_of_an_ideal_solar_cell_0.5_μm_thick_by_direct_absorption_percent": 6.0}, "structure": {"cell": {"a": 5.406, "c": 3.936}, "sites": [["Sr", "2a", 0, 0, 0], ["V", "2c", 0, 0.5, 0.5], ["O", "2d", 0, 0.5, 0], ["O", "4h", 0.2407, 0.7407, 0.5]], "relaxed_in": "r²SCAN+U (U = 1 eV on V)", "starting_structure": "a calculated one from the Open Quantum Materials Database"}, "ground_state": {"method": "r²SCAN+U", "program": "dft", "energy_above_hull_meV_per_atom": 0, "magnetic_order": "antiferromagnetic"}, "notes_on_the_results": {"notes": ["Every transition is moved up by 1.34 eV, which makes the least direct gap 1.51 eV, as in HSE06. That is also its band gap.", "The transition across r²SCAN+U's least direct gap is forbidden or nearly so: its Kane energy 2|p|²/m is under 0.01 eV. The first transition at that point whose mean Kane energy is 1 eV or more lies 1.92 eV higher.", "Direct absorption that is under 1 per μm, but can still matter in a thick piece, begins at the least direct gap of 1.51 eV.", "The polarisations' onsets lie close together: their spread, from where one reaches 1 per μm to where all do, is 0.07 eV.", "Up to 9 eV, the mean ε₂, smoothed, has peaks of 10 at 2.8 eV, 3.6 at 3.6 eV, 7.1 at 4.9 eV and 6.6 at 5.9 eV.", "Light of 589 nm lies above the direct gap, so the index there is the real part of a complex one, which we haven't tested and which can change fast with the wavelength. The mean index rises by 0.5404 from 656 to 486 nm, for an Abbe number of 3.3, which doesn't count, since the crystal absorbs at or near those wavelengths.", "Sunlight (AM1.5G) offers 28.7 mA/cm² above the band gap of 1.51 eV, of which a film 500 nm thick on a mirror, with no reflection at its front, absorbs 5.6. With only the radiative loss of a perfect absorber with that gap, a film's efficiency would be 6.0%. That is as uncertain as the absorption near the edge.", "The shift exceeds the gap that it corrects, so the strength of the absorption near the edge is uncertain. Where that absorption is strong, the index is uncertain too, even at long wavelengths. In a magnet one shift for all transitions is crude, and those within an ion's own shell, which colour many such crystals, are missing.", "The remaining notes are on the crystal's structure and ground state.", "The crystal's relaxation began in space group Pnma with 20 atoms in the primitive cell, and ended within 0.03 Å of the higher symmetry of space group P4/mbm."]}, "run_times": {"this_property": ["HSE06 single point with band energies (20 atoms, 32 k-points, bands at 2 k-points, spin-polarised): 36 s on 16 vCPUs (AMD EPYC).", "r²SCAN+U single point with independent-particle optics, 2 runs (20 atoms, 400 k-points, spin-polarised): 28 s (1 k-point for the optics, 63 empty bands) and 18 min (94 empty bands) on 16 vCPUs (AMD EPYC).", "Together these used 5.0 vCPU-hours."]}}